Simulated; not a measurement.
{"formula": "Mn3Zn", "space_group": "P4/mmm", "property": "magnetic ground state among collinear orders", "method": {"name": "r²SCAN", "program": "dft", "known_error": "On metals of V to Ni other than oxides and halides in our tests, it told rightly whether a magnet has a net moment or is an antiferromagnet in 82 of 96, made strong magnets' net moments 14% too large on average, and gave moments to 13 of 22 that have no magnetic order. Its competing phases and elements may have used any of our builds. Put on one zero, their energies agreed within 0.13 meV per atom in nine of ten, but about one magnetic run in fifty ended in another state."}, "notes": ["The moments are spins alone, and a site's is that within a sphere whose radius is about 0.4 of its atom's shortest bond.", "A label such as Mn1 counts that element's sites, in the structure's order.", "Moments that are too large can reverse the polarisation's sign, as they do in iron.", "In our tests r²SCAN made most magnetic metals' net moments too large, a few by over half. A weak moment can be several times too large, and even a large one may not be real.", "r²SCAN's large moments on Mn made several metals' volumes over 5% too large in our tests."], "caution": "Some of these results are doubtful; see the notes after them.", "values": {"magnetic_order": "ferrimagnetic", "kind_of_order_is_decided_in_this_method": true, "net_moment_μB_per_formula_unit": 3.78, "magnetisation_T": 0.76, "site_moments_μB": {"Mn1": -3.77, "Mn2": 3.79, "Zn": -0.08}, "spin_polarisation_at_fermi_level_percent": -2, "list_of_orders": [{"order": "the ground state's order (spins opposed in all of the Mn1–Mn2 pairs at 2.66 Å and none of the Mn2–Mn2 pairs at 3.02 Å)", "energy_meV_per_magnetic_atom": -214}, {"order": "spins opposed in all of the Mn1–Mn2 pairs at 2.66 Å and all of the Mn2–Mn2 pairs at 3.02 Å", "energy_meV_per_magnetic_atom": -196}, {"order": "spins opposed in half of the Mn1–Mn2 pairs at 2.66 Å and all of the Mn2–Mn2 pairs at 3.02 Å", "energy_meV_per_magnetic_atom": -165}, {"order": "parallel spins", "energy_meV_per_magnetic_atom": 0}]}, "structure": {"cell": {"a": 3.094, "c": 6.058}, "sites": [["Mn", "1a", 0, 0, 0], ["Mn", "2h", 0.5, 0.5, 0.2509], ["Zn", "1b", 0, 0, 0.5]], "relaxed_in": "r²SCAN", "starting_structure": "a calculated one from the Alexandria database"}, "ground_state": {"method": "r²SCAN", "program": "dft", "energy_above_hull_meV_per_atom": 5}, "notes_on_the_results": {"notes": ["By their coarse meshes of k-points, the list's energies can be several meV off.", "The polarisation is averaged over about 0.1 eV, and is negative since it favours the minority spin.", "The crystal's relaxation moved far from the starting structure.", "Spins are opposed in all of the Mn1–Mn2 pairs at 2.66 Å and in none of the Mn2–Mn2 pairs at 3.02 Å.", "This is the lowest state found from 24 collinear starts. The list's distances and energies, per Mn, are from rougher runs with fewer k-points, on one structure close to the final one. With the two compared states relaxed and with the full k-points, this state lies 168 meV per Mn below parallel spins. The list leaves out further states, from −38 up."]}}